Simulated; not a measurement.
{"formula": "CuSn", "space_group": "P6_3/mmc", "property": "plasma frequency and Fermi velocity", "method": {"name": "r²SCAN", "program": "The DFT code and BoltzTraP2 26.3.1", "known_error": "In our tests on 28 metals, its plasma frequencies missed the measured ones by 13% in the median and were mostly too high, most of all in the magnets Fe and FeSn, at 1.7 and 2.6 times the measured."}, "notes": ["BoltzTraP2 interpolated the bands from 210 irreducible k-points. The sums over the Fermi surface are at 300 K, without spin–orbit coupling. The plasma frequency is Drude's, unscreened. All electrons are taken to have one mean free path λ, which isn't calculated. Correlations that make electrons heavier are left out.", "The remaining notes are on the crystal's structure and ground state.", "r²SCAN puts grey tin, the reference for Sn, about 0.1 eV per atom too far below white tin, the metal (against the real difference in Mehl et al., arXiv:2010.07168). So a metal's formation energy can be about 0.1 eV too high for each Sn atom, as our fit to measured intermetallics also finds, with a wide scatter. That changes its energy above the hull only where elemental Sn is a competing phase."], "values": {"plasma_frequency_eV": 8.18, "rms_fermi_velocity_1e5_m_per_s": 12.4, "resistivity_times_mean_free_path_1e-16_ohm_m2": 9.4, "lowest_plasma_frequency_eV": 7.28, "highest_plasma_frequency_eV": 8.59, "resistivity_times_mean_free_path_along_best_axis_1e-16_ohm_m2": 8.66, "resistivity_times_mean_free_path_along_worst_axis_1e-16_ohm_m2": 11.3}, "structure": {"cell": {"a": 4.135, "c": 5.021}, "sites": [["Cu", "2a", 0, 0, 0], ["Sn", "2c", "1/3", "2/3", 0.25]], "relaxed_in": "r²SCAN", "starting_structure": "a calculated one from the Materials Project"}, "ground_state": {"method": "r²SCAN", "program": "dft", "energy_above_hull_meV_per_atom": 11, "magnetic_order": "none"}, "notes_on_the_results": {"notes": ["The plasma frequency is 8.59 eV in the ab plane and 7.28 along c, with a root mean square of 8.18.", "The resistivity times λ is 8.66 × 10⁻¹⁶ Ω m² in the ab plane and 11.3 along c, with a harmonic mean of 9.40."]}, "run_times": {"this_property": ["r²SCAN single point with band energies, 3 runs (4 atoms, 800 k-points): from 4 s (bands at 80 k-points) to 17 s (bands at 320 k-points) on 4 vCPUs, summing to 26 s.", "BoltzTraP2, band interpolation and Boltzmann transport, 2 runs (4 atoms, 4 bands): 10 s (80 irreducible k-points) and 12 s (210 irreducible k-points) on 4 vCPUs (AMD EPYC).", "Together these used 3.2 vCPU-minutes."]}}